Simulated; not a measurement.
{"formula": "BiSbTeO6", "space_group": "P-31c", "property": "band gap under pressure", "method": {"name": "r²SCAN, from cells of slightly less and more volume with the shape and atoms relaxed, at 0 K", "program": "dft", "known_error": "In our tests of r²SCAN on nine mostly stiff crystals without moments, the gap's dE/d ln V was on average 1.0 eV from the measured one and its dE/dP 7 meV per GPa, though a soft crystal's error per GPa can be many times that."}, "notes": ["The slopes leave out spin–orbit coupling, which can change them.", "The remaining notes are on the crystal's structure and ground state.", "The gap in r²SCAN is typically 20 to 30% too narrow, by our tests.", "With spin–orbit coupling a gap in r²SCAN is usually too narrow, so it needn't be nearer the real one than the gap without."], "values": {"gap_slope_with_pressure_meV_per_GPa": -12.1, "gap_slope_with_log_volume_eV": 1.48, "least_direct_gap_slope_with_log_volume_eV": 1.48, "hydrostatic_bulk_modulus_GPa": 122}, "structure": {"cell": {"a": 5.536, "c": 9.78}, "sites": [["Bi", "2b", 0, 0, 0], ["Sb", "2c", "1/3", "2/3", 0.25], ["Te", "2d", "2/3", "1/3", 0.25], ["O", "12i", 0.0256, 0.3723, 0.1377]], "relaxed_in": "r²SCAN", "starting_structure": "a calculated one from the Alexandria database"}, "ground_state": {"method": "r²SCAN", "program": "dft", "energy_above_hull_meV_per_atom": 169, "band_gap_eV": 1.73, "band_gap_with_spin_orbit_eV": 1.33, "magnetic_order": "none"}, "notes_on_the_results": {"notes": ["With 2% less and more volume (steps of 0.02 in ln V), and the shape and atoms relaxed, the pressure changes by +2.53 and −2.34 GPa, which is a bulk modulus of 122 GPa. Each 1% of volume changes a by 0.15% and c by 0.70%.", "The r²SCAN gap changes by −31 meV when squeezed and by +28 meV when stretched, so dE/d ln V is 1.48 eV and dE/dP is −12.1 meV per GPa.", "The gap stays direct, so the least direct gap has nearly the same slope."]}, "run_times": {"this_property": ["r²SCAN relaxation in a fixed cell, 5 runs (18 atoms, 196 k-points): from 9 s (2 steps) to 13 s (3 steps) on 16 vCPUs, summing to 53 s.", "r²SCAN single point with band energies, 3 runs (18 atoms, 48 k-points, bands at 30 k-points): 10 to 16 s each on 4 vCPUs (AMD EPYC), summing to 38 s.", "Together these used 17 vCPU-minutes."]}}